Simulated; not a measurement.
{"formula": "Pd6Cu2Al", "space_group": "Fmmm", "property": "relaxed structure and formation energy", "method": {"name": "r²SCAN", "program": "dft", "known_error": "On alloys and other crystals with few anions or none in our tests, it missed measured formation enthalpies by 0.05 eV per atom and volumes by 1.5% on average. Its competing phases and elements may have used any of our builds. Put on one zero, their energies agreed within 0.13 meV per atom in nine of ten, but about one magnetic run in fifty ended in another state."}, "notes": ["A learned potential took the relaxation's first steps, and DFT finished it. No distortion of lower symmetry was looked for, except any that an order of spins or orbitals brings, so the crystal may be unstable against one.", "The hull is built from a list of measured and predicted phases of these elements, in the same method. Most of those were relaxed by a learned potential and then loosely by DFT, which in a few left the potential's cell as it was.", "In our tests the cohesive energies of 22 transition metals missed by 0.4 eV per atom on average, and a compound carries its elements' errors in proportion.", "The states at the Fermi level are averaged over about 0.1 eV.", "A label such as Pd1 counts that element's sites, in the structure's order.", "The formation energy is relative to fcc Pd (ferromagnetic in r²SCAN, unlike the real metal; the moments lower that metal by about 10 meV per Pd atom), fcc Cu and fcc Al.", "Our list of phases has no other structure of this formula, so none was compared."], "values": {"formation_energy_eV_per_atom": -0.371, "energy_above_hull_meV_per_atom": 0, "cohesive_energy_eV_per_atom": 4.37, "band_gap_eV": 0.0, "states_at_fermi_level_per_eV_per_atom": 0.39, "unenhanced_sommerfeld_coefficient_mJ_per_K2_per_mol_of_atoms": 0.93, "density_g_per_cm3": 10.5, "volume_Å3_per_atom": 13.93, "magnetic_order": "none", "dimensions_of_bonding": 3, "is_polar": false, "nearest_neighbours_Å": {"Pd–Cu": 2.55, "Pd–Al": 2.56}, "neighbours": {"Pd1": "2 Al at 2.56 Å, 2 Cu at 2.59 Å and 8 Pd (2 at 2.79, 4 at 2.83 and 2 at 2.86 Å)", "Pd2": "3 Cu (1 at 2.55 and 2 at 2.59 Å), 1 Al at 2.56 Å and 8 Pd at 2.79 to 2.89 Å", "Cu": "8 Pd (2 at 2.55 and 6 at 2.59 Å), 2 Cu at 2.76 Å and 2 Al at 2.89 Å [distorted cuboctahedron]", "Al": "8 Pd at 2.56 Å and 4 Cu at 2.89 Å [distorted cuboctahedron]"}, "lowest_mixture_of_other_formulas": [{"formula": "Pd6Cu5Al", "space_group": "Cmmm", "share_of_atoms": 0.533, "formation_energy_eV_per_atom": -0.337, "structure_is_from": "OQMD"}, {"formula": "Pd5Al", "space_group": "Pnma", "share_of_atoms": 0.4, "formation_energy_eV_per_atom": -0.463, "structure_is_from": "the Materials Project"}, {"formula": "Pd", "share_of_atoms": 0.067}], "energy_above_that_mixture_meV_per_atom": -6}, "structure": {"cell": {"a": 4.039, "b": 10.328, "c": 12.026}, "sites": [["Pd", "8h", 0, 0.3482, 0], ["Pd", "16m", 0, 0.1569, 0.1643], ["Cu", "8i", 0, 0, 0.3282], ["Al", "4a", 0, 0, 0]], "relaxed_in": "r²SCAN", "before_relaxation": {"source": "a calculated one from the Alexandria database", "space_group": "Fmmm", "cell": {"a": 4.088, "b": 10.445, "c": 12.176}, "sites": [["Pd", "8h", 0, 0.3485, 0], ["Pd", "16m", 0, 0.1571, 0.1637], ["Cu", "8i", 0, 0, 0.3275], ["Al", "4a", 0, 0, 0]]}}, "notes_on_the_results": {"notes": ["The relaxed crystal is itself among the listed phases, one from Alexandria.", "No lower state came from starting with parallel spins."]}, "run_times": {"relaxation_and_ground_state": ["The learned potential PET-MAD, first guess at the structure, which DFT may not use (9 atoms): 12 s on 4 vCPUs (Intel Xeon).", "r²SCAN single point, 5 runs (9 atoms): from 11 s (81 k-points, spin-polarised) to 26 s (768 k-points) on 4 vCPUs (AMD EPYC), summing to 90 s.", "r²SCAN relaxation (9 atoms, 324 k-points, 6 steps): 12 s on 16 vCPUs (AMD EPYC).", "r²SCAN single point with band energies (9 atoms, 375 k-points, bands at 345 k-points): 17 s on 16 vCPUs (AMD EPYC).", "Together these used 15 vCPU-minutes."]}}